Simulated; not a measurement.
{"title": "Selective deposition: the packing of a layer of OctSH [1-octanethiol] on bare W(110)", "series": [{"series": "Selective deposition: a layer of OctSH [1-octanethiol] on each surface", "what_changes": "the surface"}, {"series": "Selective deposition: a layer of each inhibitor on bare W(110)", "what_changes": "the inhibitor"}], "layer": "a layer of C₈H₁₇S from OctSH, held by S–W bonds", "equation": "OctSH → C₈H₁₇S* + ½ H₂", "notation": "A star marks what is bound to the surface.", "method": {"slab": "The slab was cut from the bulk crystal, with 4 atomic layers. The lowest 2 are held at the bulk's places. Its pattern was then repeated in a wider cell. For this record DFT relaxed all but the 42 held atoms of the slab's 84 (W₈₄), in a periodic cell of 12.94 by 12.94 Å at 118° (1.48 nm²) that is 32.5 Å high.", "dft": "Plane-wave PAW DFT, with a cutoff of 510 eV (around which the plane waves fade out), a 2×2 mesh of k-points shifted from Γ by 0.5 and 0.5 of a step, Gaussian smearing of 0.2 eV and a dipole correction. Each gas is one molecule in a box, at the same cutoff. Structures were converged on r²SCAN+rVV10's own forces, nearly always to 0.04 eV/Å, and to 0.1 unless a doubt says otherwise, by our optimiser, in which a learned potential only chooses the next point. Each energy is then a single point with a search for lower electronic states, magnetic ones included. The values in optB88-vdW, rev-vdW-DF2 and RPBE are such single points on r²SCAN+rVV10's structures, and not those methods' own minima or saddles. RPBE has no dispersion term, so can put a state that dispersion binds, as it does a large adsorbed molecule, far too high.", "form": "Its form is the product of a first reaction on the clean face: a reaction in which its S–H bond parts. Our rule on r²SCAN+rVV10's rates picked it as the likeliest to last, of the forms that were calculated. The hydrogen that it leaves on the face is taken to go as H₂, with no barrier calculated. The fragment may well go on to lose more, which this layer leaves out.", "search": "Molecules were added one at a time, from 981 starts in all, which the potential PET-MAD (PET-MAD-S 1.6, learned from r²SCAN without spin), with D3(BJ) added, relaxed and ranked. The molecules could change their sites, and evenly spaced starts were tried too. The best were also annealed from 450 K with a second learned potential. At each listed coverage DFT took a few steps from the best few of each search, and relaxed the lowest. A lower packing may exist."}, "known_errors": ["This method's transition states missed our check against measurements: r²SCAN+rVV10 put 18 of 19, mostly of small molecules on silicon and metals, lower against the gas than experiments do, and was off by 0.38 eV on average (76% of their mean size, or 3.7 decades in a rate at 250 °C), and rev-vdW-DF2 by 0.30 eV (59%). A second check judged r²SCAN+rVV10's mean errors by pass marks that we fixed beforehand. Its measurements are mostly of small molecules, and its desorptions mostly of weakly bound ones, near 200 K. The 55 free-energy barriers to desorption from metals were 22% off, mostly too high, which passes, but is no better than guessing one value for all (rev-vdW-DF2 was 30% off, mostly too low, and misses). Without Au and Ag r²SCAN+rVV10's error is 32%, which would miss. The 31 on bare oxides and graphite were 18% off, which passes (rev-vdW-DF2 was 29% off, and misses). The 20 prefactors of desorption were 1.5 decades off, mostly too high, which only just passes, but is no better than guessing one value for all. The 16 free-energy barriers to a first reaction on metals were 26% off, mostly too low, which misses (rev-vdW-DF2 was 26% off, mostly too low, and misses). The 14 free-energy barriers to a layer's decomposition on metals were 51% off, mostly too high, which misses, and is no better than guessing one value for all (rev-vdW-DF2 was 50% off, and misses). The worst was four times too high, in a perfect layer that left its fragments no free site, and 3 more layers gave no value. The 10 chances that a precursor reacts at a collision were 4.2 decades off, too high in 8, which misses, and is no better than guessing one value for all (rev-vdW-DF2 was 4.0 decades off, too high in 8, and misses). About half of those references are our estimates from the dose that saturates a face, whereas the calculation is for its best site. The 12 chances that H₂ or CH₄ reacts at a collision with a metal were 1.6 decades off, too high in 12, which passes (rev-vdW-DF2 was 1.0 decades off, too high in 10, and passes). The 43 full layers' densities were 27% off, which misses. On metals the outcome was right for 42 of 43 molecules that react on heating, and 18 of 27 that leave whole, which misses. Another 5 of its slowest cases hadn't ended. No rate was checked for a precursor of Mo, Ru or Hf, on a native oxide, or for any precursor on a layer.", "Of 30 random early layers that were searched again, twice as hard and from another seed, 28 (nine on conductors) were compared in r²SCAN+rVV10, as the other two had since been given another form. The full layer's count changed in 10 (36%), by one molecule in seven and by two in three, so its density is rough. At the same coverage the mean energy of adding moved by 0.05 eV on average (4% of its mean size), either way. The first molecule's moved by over 0.1 eV in five, and by 0.69 eV (32%) at most.", "Every molecule takes one form, that of the first on the clean face, and counts only if it lies about as close to the face as that. Later reactions, such as further bonds to the face or cross-links, are left out, as are the barriers to adding each molecule. The cell holds a whole number of molecules, so the density comes in steps of 0.67 per nm². A real layer has disorder and gaps that so small a cell can't show.", "Energies are electronic ones, extrapolated to no smearing, with no zero-point, thermal or entropy terms and no spin–orbit coupling. They hold for this slab and coverage, and the slab's size wasn't varied for this case.", "These are calculated steps on ideal slabs, and no forecast of whether or where a film grows, even where the methods agree. A rule that we built on such steps called 22 of 50 published cases of selective deposition rightly (44%), where always saying “no selectivity” gets 25."], "coverages": {"about": "An energy of adding is the equation's, for each molecule that was added since the row before, and is negative where that is favourable. Heights are those of each molecule's top atom above the clean face's four highest heavy atoms. The hidden share and the widest opening (a circle's diameter) are of the molecules' van der Waals spheres, seen from straight above. The spacing is the mean distance to the nearest molecule's foot. Charges are Bader's, for each molecule's largest fragment. All but the energies are r²SCAN+rVV10's.", "in_order": [{"molecules": 0, "per_nm2": 0.0, "dipole_e_Å": 0.07, "work_function_eV": 4.96}, {"molecules": 1, "per_nm2": 0.7, "energy_of_adding_eV": {"r²SCAN+rVV10": -3.28, "rev-vdW-DF2": -2.97, "optB88-vdW": -3.04, "RPBE": -1.21}, "bonds_to_the_face": {"S–W": {"for_each_molecule": 3.0, "mean_Å": 2.44}}, "heights_Å": [4.8], "spacing_Å": 12.9, "hidden_share": 0.34, "widest_opening_Å": 8.1, "charge_e": -0.69, "dipole_e_Å": 0.82, "work_function_eV": 4.04}, {"molecules": 2, "per_nm2": 1.3, "bonds_to_the_face": {"S–W": {"for_each_molecule": 3.0, "mean_Å": 2.43}}, "heights_Å": [5.0, 5.1], "spacing_Å": 5.3, "hidden_share": 0.7, "widest_opening_Å": 2.9, "charge_e": -0.72, "dipole_e_Å": 1.19, "work_function_eV": 3.59}, {"molecules": 3, "per_nm2": 2.0, "bonds_to_the_face": {"S–W": {"for_each_molecule": 3.0, "mean_Å": 2.45}}, "heights_Å": [5.1, 5.9, 8.1], "spacing_Å": 5.0, "hidden_share": 0.92, "widest_opening_Å": 1.2, "charge_e": -0.68, "dipole_e_Å": 1.25, "work_function_eV": 3.52}, {"molecules": 4, "per_nm2": 2.7, "bonds_to_the_face": {"S–W": {"for_each_molecule": 3.0, "mean_Å": 2.42}}, "heights_Å": [7.8, 7.8, 8.8, 9.0], "spacing_Å": 5.4, "hidden_share": 0.99, "widest_opening_Å": 0.4, "charge_e": -0.68, "dipole_e_Å": 1.56, "work_function_eV": 3.13}, {"molecules": 5, "per_nm2": 3.4, "bonds_to_the_face": {"S–W": {"for_each_molecule": 3.0, "mean_Å": 2.46}}, "heights_Å": [9.6, 10.0, 10.0, 10.6, 10.9], "spacing_Å": 4.5, "hidden_share": 0.95, "widest_opening_Å": 1.9, "charge_e": -0.66, "dipole_e_Å": 1.68, "work_function_eV": 3.0}, {"molecules": 6, "per_nm2": 4.0, "bonds_to_the_face": {"S–W": {"for_each_molecule": 3.0, "mean_Å": 2.46}}, "heights_Å": [10.0, 10.0, 10.0, 10.7, 10.7, 10.7], "spacing_Å": 4.5, "hidden_share": 1.0, "widest_opening_Å": 0.0, "charge_e": -0.68, "dipole_e_Å": 1.84, "work_function_eV": 2.81}, {"molecules": 7, "per_nm2": 4.7, "bonds_to_the_face": {"S–W": {"for_each_molecule": 2.9, "mean_Å": 2.44}}, "heights_Å": [11.3, 11.4, 11.4, 11.5, 11.5, 11.8, 12.2], "spacing_Å": 3.8, "hidden_share": 1.0, "widest_opening_Å": 0.0, "charge_e": -0.66, "dipole_e_Å": 1.99, "work_function_eV": 2.63}, {"molecules": 8, "per_nm2": 5.4, "bonds_to_the_face": {"S–W": {"for_each_molecule": 3.0, "mean_Å": 2.49}}, "heights_Å": [11.4, 12.3, 12.4, 12.5, 12.5, 12.5, 12.6, 12.7], "spacing_Å": 3.6, "hidden_share": 1.0, "widest_opening_Å": 0.0, "charge_e": -0.64, "dipole_e_Å": 2.0, "work_function_eV": 2.62}, {"molecules": 9, "per_nm2": 6.1, "is": "the full layer", "bonds_to_the_face": {"S–W": {"for_each_molecule": 3.0, "mean_Å": 2.59}}, "heights_Å": [13.2, 13.2, 13.2, 13.2, 13.2, 13.2, 13.2, 13.2, 13.2], "spacing_Å": 3.7, "hidden_share": 0.99, "widest_opening_Å": 0.2, "charge_e": -0.59, "dipole_e_Å": 1.74, "work_function_eV": 2.93}, {"molecules": 10, "per_nm2": 6.7, "is": "one more than the full layer", "bonds_to_the_face": {"S–W": {"for_each_molecule": 2.8, "mean_Å": 2.49}}, "heights_Å": [13.2, 13.2, 13.2, 13.2, 13.2, 13.2, 13.2, 13.3, 13.3, 13.3], "spacing_Å": 3.4, "hidden_share": 1.0, "widest_opening_Å": 0.3, "charge_e": -0.61, "dipole_e_Å": 2.05, "work_function_eV": 2.55}]}, "full_layer": {"criterion": "By our own criterion the layer is full once further molecules would each gain over 2.0 eV less than the first, on average. That is, roughly and within bounds of our own, how much more weakly a molecule could bind and still be taken up and stay at 200 °C.", "molecules": 9, "per_nm2": 6.1, "count_by_each_method_among_the_listed_coverages": {"r²SCAN+rVV10": 9, "rev-vdW-DF2": 9, "optB88-vdW": 9, "RPBE": 9}}, "values": [{"quantity": "the energy of adding the first molecule", "eV": {"r²SCAN+rVV10": -3.28, "rev-vdW-DF2": -2.97, "optB88-vdW": -3.04, "RPBE": -1.21}, "agreement": "The slab's 3 methods with dispersion agree on the sign, and span 0.31 eV, or 9% of r²SCAN+rVV10's value. RPBE, without dispersion, has the same sign as r²SCAN+rVV10."}, {"quantity": "the mean energy of adding a molecule, up to the full layer", "eV": {"r²SCAN+rVV10": -2.95, "rev-vdW-DF2": -2.74, "optB88-vdW": -2.97, "RPBE": -0.7}, "agreement": "The slab's 3 methods with dispersion agree on the sign, and span 0.23 eV, or 8% of r²SCAN+rVV10's value. RPBE, without dispersion, has the same sign as r²SCAN+rVV10."}], "notes": ["On a 3×3 mesh of k-points, r²SCAN+rVV10 moves the first molecule's energy by -0.11 eV (3%).", "On a 3×3 mesh of k-points, r²SCAN+rVV10 moves the full layer's mean energy by -0.01 eV (0%)."], "structure": {"about": "The full layer as r²SCAN+rVV10 relaxed it, in Å, without the hydrogens on carbon. The vacuum lies along +z.", "cell_in_the_plane": [[12.94, 0.0], [-5.99, 11.47]], "molecules": ["C -1.76 7.29 24.93; C -2.18 6.58 23.65; C -1.71 7.30 22.39; C -2.13 6.60 21.10; C -1.66 7.33 19.85; C -2.03 6.63 18.55; C -1.60 7.43 17.32; C -1.95 6.75 16.00; S -1.96 8.04 14.66", "C 2.24 -0.41 24.93; C 1.80 -1.09 23.64; C 2.24 -0.35 22.39; C 1.81 -1.04 21.10; C 2.24 -0.28 19.85; C 1.79 -0.93 18.55; C 2.30 -0.18 17.32; C 1.86 -0.79 16.00; S 3.01 -0.20 14.67", "C 0.60 4.01 24.92; C 0.17 3.32 23.63; C 0.61 4.05 22.37; C 0.18 3.34 21.09; C 0.61 4.06 19.82; C 0.17 3.33 18.55; C 0.60 4.04 17.27; C 0.15 3.30 16.03; S 0.70 4.20 14.48", "C 2.92 7.84 24.92; C 2.49 7.14 23.63; C 2.93 7.87 22.37; C 2.50 7.16 21.09; C 2.93 7.88 19.82; C 2.49 7.15 18.55; C 2.91 7.86 17.27; C 2.47 7.12 16.03; S 3.02 8.02 14.48", "C 6.54 -0.36 24.93; C 6.13 -1.07 23.64; C 6.59 -0.35 22.39; C 6.17 -1.04 21.10; C 6.64 -0.31 19.85; C 6.27 -1.01 18.55; C 6.70 -0.22 17.32; C 6.36 -0.89 16.00; S 6.35 0.39 14.66", "C 4.56 3.42 24.93; C 4.12 2.73 23.64; C 4.55 3.47 22.39; C 4.13 2.79 21.10; C 4.56 3.54 19.85; C 4.11 2.89 18.55; C 4.62 3.65 17.32; C 4.18 3.04 16.00; S 5.33 3.62 14.66", "C 6.88 7.24 24.93; C 6.44 6.55 23.64; C 6.87 7.30 22.39; C 6.44 6.61 21.10; C 6.87 7.37 19.85; C 6.42 6.72 18.55; C 6.93 7.47 17.32; C 6.50 6.86 16.00; S 7.64 7.45 14.66", "C 11.22 0.19 24.91; C 10.79 -0.50 23.63; C 11.23 0.23 22.37; C 10.80 -0.48 21.09; C 11.23 0.23 19.82; C 10.79 -0.49 18.55; C 11.22 0.22 17.27; C 10.77 -0.52 16.02; S 11.32 0.38 14.48", "C 8.86 3.46 24.93; C 8.44 2.76 23.65; C 8.91 3.48 22.39; C 8.49 2.78 21.10; C 8.96 3.51 19.85; C 8.59 2.81 18.55; C 9.02 3.60 17.32; C 8.68 2.93 16.00; S 8.67 4.22 14.66"], "atoms_of_the_face_that_they_are_bonded_to": "W 2.31 3.83 12.64; W 2.13 6.56 12.64; W -0.57 8.20 12.67; W -0.76 10.93 12.67; W 5.02 2.20 12.67; W 4.83 4.93 12.67; W 4.63 7.66 12.64; W 1.95 9.28 12.64; W 7.73 0.55 12.67; W 7.54 3.28 12.67; W 7.34 6.02 12.67; W 4.45 10.38 12.64; W 10.25 1.64 12.64; W 10.05 4.37 12.67; W -3.08 7.10 12.67; W 7.14 8.75 12.67; W -0.01 0.01 12.64; W -0.19 2.74 12.64; W -0.37 5.46 12.64; W -3.28 9.84 12.67; W 2.51 1.10 12.67"}, "run_times": ["search for a layer's packing with the learned potential PET-MAD and D3(BJ), 10 runs (110 to 344 atoms): 325 to 2,054 s each on 32 vCPUs (AMD EPYC).", "r²SCAN+rVV10 relaxation, with the learned potential PET-MAD choosing the steps, 3 runs (84 to 292 atoms): 97 to 1,237 s each on 16 vCPUs (AMD EPYC, Intel Xeon).", "r²SCAN+rVV10 single point, with a search for lower electronic states, 13 runs (84 to 344 atoms): 859 to 3,845 s each on 16 vCPUs (AMD EPYC, Intel Xeon).", "anneals by molecular dynamics, and relaxations with a learned potential, and not DFT, 10 runs (110 to 344 atoms): 108 to 199 s each on one shared H100.", "r²SCAN+rVV10 start of a relaxation, with the learned potential PET-MAD choosing the steps, 50 runs (110 to 344 atoms): 170 to 1,414 s each on 16 vCPUs (AMD EPYC, Intel Xeon).", "r²SCAN+rVV10 relaxation of a molecule in the DFT code, with the learned potential PET-MAD choosing the steps, 2 runs (2 to 27 atoms): 13 to 75 s each on 8 vCPUs (AMD EPYC, Intel Xeon).", "r²SCAN+rVV10 single point of a molecule in the DFT code, with a search for lower electronic states, 2 runs (2 to 27 atoms): 14 to 110 s each on 8 vCPUs (AMD EPYC, Intel Xeon).", "search for a layer's weakest molecule with the learned potential PET-MAD and D3(BJ) (318 atoms): 219 s on 16 vCPUs (AMD EPYC).", "rev-vdW-DF2 single point, with a search for lower electronic states, 12 runs (84 to 344 atoms): 517 to 2,884 s each on 16 vCPUs (AMD EPYC, Intel Xeon).", "optB88-vdW single point, with a search for lower electronic states, 12 runs (84 to 344 atoms): 824 to 3,941 s each on 16 vCPUs (AMD EPYC, Intel Xeon).", "RPBE single point, with a search for lower electronic states, 12 runs (84 to 344 atoms): 817 to 2,784 s each on 16 vCPUs (AMD EPYC, Intel Xeon).", "rev-vdW-DF2 single point of a molecule in the DFT code, with a search for lower electronic states, 2 runs (2 to 27 atoms): 14 to 62 s each on 8 vCPUs (AMD EPYC).", "optB88-vdW single point of a molecule in the DFT code, with a search for lower electronic states, 2 runs (2 to 27 atoms): 14 to 50 s each on 8 vCPUs (AMD EPYC).", "RPBE single point of a molecule in the DFT code, with a search for lower electronic states, 2 runs (2 to 27 atoms): 7 to 39 s each on 8 vCPUs (AMD EPYC).", "r²SCAN+rVV10 single point, with a search for lower electronic states, 3 runs (84 to 318 atoms): 571 to 1,846 s each on 32 vCPUs (AMD EPYC, Intel Xeon)."]}